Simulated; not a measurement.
{"formula": "Sc2Se3", "space_group": "Fddd", "property": "point defect", "of": {"defect": "Mg on Sc's site", "site": ["Sc", "16g", 0.125, 0.125, 0.3762]}, "method": {"name": "DD-RSH-CAM supercell at one k-point, with the atoms held where r²SCAN left them after a search in PBEsol, and corrected for its size", "program": "VASP 6.6.1, with our DFT code for the band gap and the permittivities, and pydefect 0.10.1 for the correction", "known_error": "Four deep acceptors' levels were 0.4 to 1.2 eV deeper than measured."}, "notes": ["Only the nearest neighbours are listed, so longer bonds may be left out.", "A shallow level's depth isn't the hybrid's own, since the model takes its mass and permittivity from the study in r²SCAN."], "caution": "Some of these results are doubtful; see the notes after them.", "structure": {"origin_choice": 2, "cell": {"a": 7.724, "b": 10.88, "c": 23.077}, "sites": [["Sc", "16g", 0.125, 0.125, 0.042], ["Sc", "16g", 0.125, 0.125, 0.3762], ["Se", "16e", 0.3704, 0.125, 0.125], ["Se", "32h", 0.1198, 0.3722, 0.2066]], "relaxed_in": "r²SCAN", "starting_structure": "a calculated one from the Materials Project"}, "values": {"host_band_gap_eV": 1.71, "stable_charges": [0, -1], "transition_levels": [{"charges": "0/-1", "above_valence_band_eV": 0.01, "below_conduction_band_eV": 1.7, "kind": "shallow acceptor"}]}, "ground_state": {"method": "r²SCAN", "program": "our DFT code", "energy_above_hull_meV_per_atom": 0, "magnetic_order": "none"}, "notes_on_the_results": {"notes": ["Charges from +1 to −1 were calculated, in a supercell of 60 atoms whose images lie 10.9 Å apart. There, at one mean-value k-point, away from Γ, VASP relaxed eight defect structures with PBEsol, and then, with r²SCAN, the best at each charge that the defect held. A relaxation stops, often at its first step in the second functional, once it is predicted to gain under 4 meV more in the first or 8 meV in the second, and that gain is counted. One that runs out of steps may have up to 50 meV left. The size correction (after Kumagai and Oba) uses a static permittivity of 21 to 22 by axis. Of two sites it is on the one that is lowest at a charge of −1, by 0.10 eV in PBEsol. Its other charges were started only there, and on another site its levels may differ.", "VASP then ran DD-RSH-CAM on two of the defect's structures and on the perfect cell, with the atoms held. Those are the states that were stable in r²SCAN or might become so, and the hybrid hasn't tested any other charge. The valence-band top is the perfect cell's highest level, moved by r²SCAN's step from its k-point to the true top, and the gap of 1.7 eV is DD-RSH-CAM's by our DFT code. DD-RSH-CAM's share of exact exchange falls from 100% at short range to 12% at long range, which is the inverse of the crystal's electronic permittivity, and is half way between at 0.4 Å.", "As the Fermi level rises through the gap, the defect's charge goes from 0 to −1. (0/−1) is shallow: no deeper state of its hole was found, and a hydrogen-like model with a calculated band mass of 0.49 free-electron masses binds it by roughly 0.015 eV. No positive state was found to be stable in the gap.", "Counting from the valence-band top, the study from r²SCAN's energies, in HSE06's gap of 1.5 eV, has (0/−1) shallow, about 0.015 eV from the valence-band top by a hydrogen-like model.", "At a charge of −1, it has 6 Se at 2.70 to 2.77 Å, where Sc had 6 Se at 2.69 to 2.72 Å.", "In DD-RSH-CAM some of the charge is in a band at a charge of 0, so that state is left out.", "These further numbers aren't settled. A state at a charge of 0 isn't counted, since some of the charge is in a band. If it is counted, then by DD-RSH-CAM's own states, at 0 and −1, (0/−1) lies 0.09 eV above the valence-band top. The energy of so spread a hole depends on the cell. At its one k-point, the perfect crystal's highest filled level lies 0.21 eV below the valence-band top, and the hole gains up to 0.19 eV by exchange with itself.", "The remaining notes are on the crystal's structure and ground state.", "At its size, the gap in r²SCAN is typically 20 to 40% too narrow, by our tests, and can be under half the real one."]}, "run_times": {"this_property": ["Our DFT code, r²SCAN DFPT permittivity and Born charges with their ground state (20 atoms, 48 k-points, further k-points of its own for the field's response): 1.9 min on 16 vCPUs (AMD EPYC).", "Our DFT code, RPA@r²SCAN dielectric matrix at one q-point with its ground state (20 atoms, 2 k-points, 2,022 empty bands, 150 eV screening cutoff): 77 s on 16 vCPUs (AMD EPYC).", "Our DFT code, DD-RSH-CAM single point (20 atoms, 32 k-points): 82 min on 32 vCPUs (AMD EPYC).", "Our DFT code, r²SCAN single point (20 atoms, 25 k-points): 17 s on 4 vCPUs (Intel Xeon Platinum 8488C).", "Our DFT code, HSE06 single point (20 atoms, 32 k-points): 48 min on 32 vCPUs (AMD EPYC).", "Our DFT code, r²SCAN single point with band energies (20 atoms, 63 k-points, bands at 4 k-points): 27 s on 4 vCPUs (AMD EPYC).", "Our DFT code, r²SCAN DFPT Γ-point phonons, permittivity and Born charges with their ground state (20 atoms, 48 k-points, further k-points of its own for the field's response): 8 s on one H100 GPU.", "pydefect, finite-size charge corrections, 8 runs: 2 to 3 s each on 4 vCPUs, summing to 22 s.", "Its runs, timed or not, include those on the perfect crystal, and the semilocal search for the defect's structures."]}}